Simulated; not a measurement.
{"formula": "MgIn2GeN4", "space_group": "I-42m", "property": "effective masses", "method": {"name": "r²SCAN without spin–orbit coupling or phonons, as the bare bands' conductivity masses, averaged over each edge's carriers at 300 K", "program": "The DFT code and BoltzTraP2 26.3.1", "known_error": "In our tests against HSE06 with spin–orbit coupling, r²SCAN's mean masses were 8% off for the electrons of 12 semiconductors and 13% off for the holes of nine, which were mostly too light."}, "notes": ["A carrier's mass is the harmonic mean over directions.", "The distance to the next band is the least at one k-point, among the states within 0.1 eV of the edge.", "The remaining notes are on the crystal's structure and ground state.", "The gap in r²SCAN is typically 20 to 30% too narrow, by our tests."], "values": {"electron_mass_mₑ": 0.15, "electron_masses_by_direction_mₑ": {"in the ab plane": 0.14, "along c": 0.17}, "electron_density_of_states_mass_mₑ": 0.15, "effective_density_of_conduction_states_at_300_K_per_cm3": 1.4e+18, "conduction_bottom_at": "Γ", "distance_to_the_next_conduction_band_eV": 2.67, "hole_mass_mₑ": 1.2, "hole_masses_by_direction_mₑ": {"in the ab plane": 1.2, "along c": 1.2}, "hole_density_of_states_mass_mₑ": 2.1, "effective_density_of_valence_states_at_300_K_per_cm3": 7.7e+19, "valence_top_at": "Γ", "distance_to_the_next_valence_band_eV": 0.0}, "structure": {"cell": {"a": 4.838, "c": 9.295}, "sites": [["Mg", "2a", 0, 0, 0], ["In", "4d", 0, 0.5, 0.25], ["Ge", "2b", 0, 0, 0.5], ["N", "8i", 0.2295, 0.2295, 0.3891]], "relaxed_in": "r²SCAN", "starting_structure": "a calculated one from the Alexandria database"}, "ground_state": {"method": "r²SCAN", "program": "dft", "energy_above_hull_meV_per_atom": 40, "magnetic_order": "none"}, "notes_on_the_results": {"notes": ["Two bands meet at the valence top."]}, "run_times": {"this_property": ["r²SCAN single point with band energies, 4 runs (8 atoms, 75 k-points): from 7 s (bands at 50 k-points) to 32 s (bands at 262 k-points) on 4 vCPUs, summing to 63 s.", "r²SCAN single point with band energies, 2 runs (8 atoms, 75 k-points, bands at 320 k-points): 8 to 11 s each on 16 vCPUs (AMD EPYC).", "BoltzTraP2, band interpolation and Boltzmann transport (8 atoms, 4 bands, 595 irreducible k-points): 20 s on 4 vCPUs (Intel Xeon).", "Together these used 11 vCPU-minutes."]}}